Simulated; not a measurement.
{"formula": "K2BeF4", "space_group": "Pnma", "property": "orbital make-up of the electronic states", "method": {"name": "r²SCAN, with Löwdin's projections of the states", "program": "our DFT code", "known_error": "In our tests on 61 crystals, our DFT code and VASP agreed within 0.05 eV on a centre and 1 point on a share nine times in ten, but another choice of orbitals often changes a share by 10 to 60% of itself, and typically moves a centre by 0.1 eV, or by 0.3 for an early metal's d and 0.7 for a metal's p."}, "notes": ["Our DFT code projects the states on free atoms' orbitals, made orthogonal by Löwdin's method, and our own script averages over energy, so counts and shares are approximate.", "A shell's centre is the mean energy of the middle 80% of its filled states, over all its element's atoms, and its marks are the means around their 10% and 90% points. Its count includes its share of the bonds, so a formally empty shell has one too.", "What a shell has below the lowest energy that is counted, as in the 2s bands of N, O and F, is left out, so its count can be short.", "Energies are from the valence-band top, and states are counted down to −12 eV, or −17 for K 3p. A shell may have gaps between its marks, so its centre is a mean and needn't be a level. Weight in a distant band can pull a mark far out, and the centre too.", "The shares of the highest filled and the lowest empty state are means over any states that are degenerate with them. Those within 0.3 eV can differ, since a flatter band nearby can outweigh that state.", "The remaining notes are on the crystal's structure and ground state.", "The gap of a halide in r²SCAN is typically 25 to 35% too narrow, by our tests."], "caution": "Some of these results are doubtful; see the notes after them.", "structure": {"cell": {"a": 7.286, "b": 5.614, "c": 9.802}, "sites": [["K", "4c", 0.0143, 0.25, 0.1906], ["K", "4c", 0.3424, 0.25, 0.9075], ["Be", "4c", 0.2656, 0.25, 0.5799], ["F", "4c", 0.1919, 0.25, 0.4307], ["F", "4c", 0.4772, 0.25, 0.5856], ["F", "8d", 0.1893, 0.0252, 0.6517]], "relaxed_in": "r²SCAN", "starting_structure": "a measured one from the Crystallography Open Database"}, "values": {"filled_shells": {"K 3p": {"electrons_per_atom": 6.0, "centre_eV": -9.3, "lower_mark_eV": -9.6, "upper_mark_eV": -9.0}, "F 2p": {"electrons_per_atom": 5.7, "centre_eV": -1.12, "lower_mark_eV": -2.6, "upper_mark_eV": -0.2}}, "shares_within_0.3_eV_of_the_valence_band_top_percent": {"F 2p": 99, "the rest": 1}, "shares_within_0.3_eV_of_the_conduction_band_bottom_percent": {"F 2p": 1, "the rest": 99}, "shares_of_the_highest_filled_state_percent": {"F 2p": 100}, "shares_of_the_lowest_empty_state_percent": {"the rest": 100}}, "ground_state": {"method": "r²SCAN", "program": "our DFT code", "energy_above_hull_meV_per_atom": 0, "magnetic_order": "none"}, "notes_on_the_results": {"notes": ["The highest energy at which K 3p holds most of the states is −8.86 eV, and the next band begins 5.75 eV above that.", "The rest of the states lies in shells that aren't named, such as most elements' outer s, or in no orbital, as between the atoms. At the conduction-band bottom it is so large that the named shells are a poor description. Most metals' empty p shells aren't projected on, so their neighbours' counts and shares take in part of that weight.", "The remaining notes are on the crystal's structure and ground state.", "Learned potentials relaxed some other structures of this formula and put them higher, and DFT didn't calculate them, so one may still be lower."]}, "run_times": {"this_property": ["Our DFT code, r²SCAN single point with density of states (28 atoms, 60 k-points, 480-point k-mesh for the density of states): 40 s on 16 vCPUs (AMD EPYC)."]}}